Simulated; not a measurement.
{"formula": "Lu3Y13O24", "space_group": "P1", "property": "spin–orbit splittings at the band edges", "method": {"name": "r²SCAN with spin–orbit coupling", "program": "dft", "known_error": "In our tests on 11 semiconductors with no atom heavier than tellurium, r²SCAN's split-off energies were typically 5% under the measured ones (in Carrier and Wei, arXiv:cond-mat/0403409), while its gaps are usually too narrow, and its spin splittings have had only one test against measurement (Sakano et al., arXiv:1205.3005)."}, "notes": ["The bands, and so the gap, were made self-consistent with spin–orbit coupling, with no atom moved.", "r²SCAN puts lutetium's filled 4f level too high, so it may form the valence top here or mix into it, where a real crystal's doesn't.", "Coordinates of k are in the reciprocal axes of the conventional cell.", "The remaining notes are on the crystal's structure and ground state.", "The gap in r²SCAN is typically 20 to 30% too narrow, by our tests."], "structure": {"cell": {"a": 9.138, "b": 9.146, "c": 9.151, "alpha": 109.48, "beta": 109.45, "gamma": 109.39}, "sites": [["Lu", "1a", 0, 0, 0], ["Lu", "1a", 0.2162, 0.7524, 0.9674], ["Lu", "1a", 0.4993, 0.0006, 0.4986], ["Y", "1a", 0.034, 0.7849, 0.2489], ["Y", "1a", 0.2487, 0.0323, 0.7827], ["Y", "1a", 0.2493, 0.5347, 0.2819], ["Y", "1a", 0.2829, 0.25, 0.5318], ["Y", "1a", 0.4667, 0.7191, 0.7503], ["Y", "1a", 0.4977, 0.5006, 1], ["Y", "1a", 0.5308, 0.2813, 0.2499], ["Y", "1a", 0.7158, 0.7511, 0.4684], ["Y", "1a", 0.7488, 0.9673, 0.2167], ["Y", "1a", 0.7504, 0.4681, 0.7186], ["Y", "1a", 0.782, 0.2488, 0.0321], ["Y", "1a", 0.9657, 0.217, 0.7507], ["Y", "1a", 0.9999, 0.5011, 0.5013], ["O", "1a", 0.0143, 0.4729, 0.7453], ["O", "1a", 0.0328, 0.0441, 0.2682], ["O", "1a", 0.043, 0.2684, 0.0329], ["O", "1a", 0.2273, 0.2705, 0.759], ["O", "1a", 0.2287, 0.4592, 0.4893], ["O", "1a", 0.2372, 0.7711, 0.7308], ["O", "1a", 0.2637, 0.9887, 0.5319], ["O", "1a", 0.2674, 0.0299, 0.0428], ["O", "1a", 0.2748, 0.7661, 0.2277], ["O", "1a", 0.457, 0.49, 0.2292], ["O", "1a", 0.4644, 0.7407, 0.0108], ["O", "1a", 0.4899, 0.2258, 0.4579], ["O", "1a", 0.5082, 0.7764, 0.5423], ["O", "1a", 0.5301, 0.2606, 0.9893], ["O", "1a", 0.5421, 0.5119, 0.7725], ["O", "1a", 0.724, 0.2352, 0.7681], ["O", "1a", 0.7319, 0.9669, 0.957], ["O", "1a", 0.7358, 0.0117, 0.4679], ["O", "1a", 0.7612, 0.23, 0.272], ["O", "1a", 0.7702, 0.5421, 0.5111], ["O", "1a", 0.7705, 0.7296, 0.2394], ["O", "1a", 0.9587, 0.733, 0.967], ["O", "1a", 0.966, 0.957, 0.732], ["O", "1a", 0.9886, 0.5326, 0.2598]], "relaxed_in": "r²SCAN", "starting_structure": "a guess, made by putting other elements into another crystal's structure, and relaxing or resizing it with learned potentials"}, "values": {"r²SCAN_gap_without_the_coupling_eV": 4.42, "r²SCAN_gap_with_the_coupling_eV": 4.29, "valence_top_at": "near k = (0.13, 0.21, −0.13)", "conduction_bottom_at": "Γ", "valence_spin_splitting_meV": 17, "conduction_spin_splitting_meV": 0, "conduction_spin_splitting_coefficient_α_eV_Å": "under 0.05"}, "ground_state": {"method": "r²SCAN", "program": "dft", "energy_above_hull_meV_per_atom": 2, "magnetic_order": "none"}, "notes_on_the_results": {"notes": ["Without the coupling, neither edge is a threefold level that lies clear of the other bands, so no split-off energy is given.", "Spins at the valence edge: the band's two branches lie 17 meV apart, with their spins roughly along [2 3 1]. The edge is a valley away from the k-points at which time reversal makes them meet, so it has no linear coefficient. Of such points the band comes nearest to the edge at Γ, 0.7 meV lower, near which its branches part by 2αk, with α of 0.06 eV Å along [1 −1 3], under 0.05 roughly along [3 1 0], and next to nothing at right angles to both.", "Spins at the conduction edge: the band's two branches lie within 1 meV of each other. Near Γ they have no splitting that is linear in k, or one with a coefficient under 0.05 eV Å."]}, "run_times": {"this_property": ["r²SCAN+SOC single point with band energies (40 atoms, 3×3×3 k-mesh, with a search for the band edges over many further k-points): 5.3 min on 16 vCPUs (AMD EPYC)."]}}